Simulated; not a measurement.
{"formula": "MgScInSe3", "space_group": "Cmcm", "property": "dielectric response", "method": {"name": "r²SCAN perturbation theory for the field, and r²SCAN+rVV10 finite displacements for the vibrations, at 0 K", "program": "dft", "known_error": "In our tests against measurements, in r²SCAN, electronic permittivities over 5, in transition metals' compounds, were typically 16% too high (12 crystals)."}, "notes": ["In our tests on crystals that have gaps under 1.5 eV and no Pb or Bi, the electronic permittivity was up to 40% off.", "The indices and the reflectance, at normal incidence, hold well below the gap and above the vibrations, and the polarisability is by Clausius and Mossotti's relation. A single permittivity is a mean over directions, and the single index and the reflectance follow from the mean electronic permittivity. The principal indices are listed lowest first, and the birefringence is their spread.", "Tensors have x along a and y in the plane of a and b, and a Born tensor is that of the atom at its site's listed position, with a row for each direction of the field. An element's sites are numbered in the structure's order.", "The listed frequencies are harmonic, at Γ and transverse, with each degenerate set given once, and a negative one is imaginary. Stability away from Γ wasn't calculated.", "The remaining notes are on the crystal's structure and ground state.", "The gap in r²SCAN+rVV10 is typically 20 to 30% too narrow, by our tests."], "structure": {"cell": {"a": 3.976, "b": 14.07, "c": 10.721}, "sites": [["Mg", "4c", 0, 0.4353, 0.25], ["Sc", "4a", 0, 0, 0], ["In", "4c", 0, 0.7221, 0.25], ["Se", "4c", 0, 0.0531, 0.25], ["Se", "8f", 0, 0.369, 0.0343]], "relaxed_in": "r²SCAN+rVV10", "starting_structure": "a calculated one from the Open Quantum Materials Database"}, "values": {"static_permittivity": null, "electronic_permittivity": 8.5, "ionic_permittivity": null, "refractive_index": 2.92, "principal_refractive_indices": [2.902, 2.908, 2.936], "birefringence": 0.034, "reflectance_below_the_gap": 0.239, "electronic_polarisability_Å3_per_formula_unit": 25.6, "static_permittivity_tensor": null, "electronic_permittivity_tensor": [[8.46, 0, 0], [0, 8.62, 0], [0, 0, 8.42]], "born_charges_e": [{"site": "Mg", "mean": 2.06, "tensor": [[1.99, 0, 0], [0, 2.04, 0], [0, 0, 2.14]]}, {"site": "Sc", "mean": 3.87, "tensor": [[4.78, 0, 0], [0, 2.94, 0.72], [0, 0.01, 3.9]]}, {"site": "In", "mean": 2.42, "tensor": [[1.99, 0, 0], [0, 2.56, 0], [0, 0, 2.71]]}, {"site": "Se1", "mean": -2.81, "tensor": [[-2.46, 0, 0], [0, -2.53, 0], [0, 0, -3.43]]}, {"site": "Se2", "mean": -2.77, "tensor": [[-3.14, 0, 0], [0, -2.51, 0.27], [0, 0.34, -2.66]]}], "infrared_active_frequencies_cm-1": [-38, 42, 53, 54, 106, 114, 141, 161, 168, 179, 186, 229, 248, 248, 290, 368], "permittivity_that_each_adds": null, "other_optical_frequencies_cm-1": [32, 32, 35, 66, 95, 98, 101, 114, 115, 137, 148, 170, 173, 175, 246, 257, 367], "highest_polar_longitudinal_frequency_cm-1": 380}, "ground_state": {"method": "r²SCAN+rVV10", "program": "dft", "energy_above_hull_meV_per_atom": 120, "magnetic_order": "none"}, "notes_on_the_results": {"notes": ["Light that passes straight through the layers has indices of 2.902 and 2.908, which differ by 0.006.", "The static permittivity is too unsure to count as a result. A vibration at Γ is imaginary, at 38i cm⁻¹, so in r²SCAN+rVV10 the crystal would distort, unless zero-point motion or heat holds it. The ions' response holds only at a minimum. Moving the atoms along the vibration at 38i cm⁻¹ would lower the space group to Cmc2_1. From the electrons and the real vibrations alone, the static permittivity would be 30.1 along a, 28.3 along b and 16.0 along c, with a mean of 24.8. That leaves out a polar vibration that came out imaginary or at zero, so a real crystal's value may be far higher for a field along that vibration's dipole.", "The lowest optical vibration's kinetic energy is 69% In and 24% Se, and the highest one's 81% Mg and 12% Se.", "By site, the lowest vibration's kinetic energy is 69% In and 19% Se2.", "The structure's symmetry forbids piezoelectricity."]}, "run_times": {"this_property": ["r²SCAN+rVV10 finite-difference Γ-point phonons with their ground state (12 atoms, 81 k-points): 2.4 min on 16 vCPUs (Intel Xeon).", "r²SCAN DFPT permittivity and Born charges with their ground state (12 atoms, 81 k-points, further k-points of its own for the field's response): 48 s on 16 vCPUs (Intel Xeon).", "Together these used 51 vCPU-minutes."]}}